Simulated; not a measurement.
{"formula": "Mg2SeS", "space_group": "R-3m", "property": "Raman spectrum", "method": {"name": "harmonic modes at Γ, from force constants, Born charges and Raman tensors by perturbation theory in r²SCAN, with Placzek's formula for a powder's areas at 532 nm and 300 K, off resonance", "program": "The DFT code, with our own scripts for the modes, their symmetries and their areas", "known_error": "In our tests on 40 insulators, half of 110 measured Raman lines were met within 1.4%, and nine in ten within 7%; the line of largest area was the one that is measured strongest in 8 of 10 crystals (whose spectra we took from memory), and no efficiency was set against a measured one."}, "notes": ["Strongest means of largest area. Widths aren't calculated, and a narrow line may stand taller.", "Only a few kinds of bond are examined in naming a mode's motion, so it may also stretch others.", "The remaining notes are on the crystal's structure and ground state.", "The gap in r²SCAN is typically 20 to 30% too narrow, by our tests."], "values": {"lines_allowed_by_symmetry": 2, "strongest_line_cm-1": 350, "strongest_line_percent_of_area": 93, "strongest_line_efficiency_1e-9_per_cm_per_sr": 28, "total_efficiency_1e-9_per_cm_per_sr": 30, "lines": [{"frequency_cm-1": 191, "symmetry": "Eg", "area_percent_of_strongest": 7, "kinetic_energy_and_motion": "Mg 100%"}, {"frequency_cm-1": 350, "symmetry": "A1g", "area_percent_of_strongest": 100, "kinetic_energy_and_motion": "Mg 100%; stretches Mg–Se and Mg–S"}], "optical_modes_by_where_symmetry_allows_them": {"Raman": "A1g + Eg", "infrared": "2A2u + 2Eu"}, "mean_electronic_permittivity": 5.33}, "structure": {"cell": {"a": 3.775, "c": 18.497}, "sites": [["Mg", "6c", 0, 0, 0.2469], ["Se", "3a", 0, 0, 0], ["S", "3b", 0, 0, 0.5]], "relaxed_in": "r²SCAN", "starting_structure": "a calculated one from the Alexandria database"}, "ground_state": {"method": "r²SCAN", "program": "dft", "energy_above_hull_meV_per_atom": 19, "magnetic_order": "none"}, "notes_on_the_results": {"notes": ["In the vibration at 350 cm⁻¹, with the largest move of an atom taken as 0.1 Å, the first-order changes of length include +0.06 Å for Mg–S (2.64 Å long) and −0.06 Å for Mg–Se (2.70 Å long).", "A separate calculation of its harmonic spectrum, by frozen waves, found no imaginary mode at its own wavevectors."]}, "run_times": {"this_property": ["r²SCAN DFPT Γ-point phonons, permittivity and Born charges with their ground state (4 atoms, 108 k-points, further k-points of its own for the field's response): 18 s on 4 vCPUs (AMD EPYC).", "r²SCAN DFPT Raman tensors and χ⁽²⁾ with their ground state (4 atoms, 4×4×4 k-mesh, 9×9×9 k-mesh for the density and further k-points of its own for the field's response): 47 s on 16 vCPUs (AMD EPYC).", "Together these used 14 vCPU-minutes."]}}